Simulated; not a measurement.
{"formula": "SrCaSn", "space_group": "Pnma", "property": "point defect", "of": {"defect": "Li on Ca's site"}, "method": {"name": "HSE06 supercell at one k-point, with the atoms held where r²SCAN left them after a search in PBEsol, and corrected for its size", "program": "VASP 6.6.1, with our DFT code for the band gap and the permittivities, and pydefect 0.10.1 for the correction"}, "notes": ["Charges from +1 to −1 were calculated, in a supercell of 48 atoms whose images lie 12.8 Å apart. There, at one mean-value k-point, away from Γ, VASP relaxed eight defect structures with PBEsol, and then, with r²SCAN, the best at each charge that the defect held. A relaxation stops, often at its first step in the second functional, once it is predicted to gain under 4 meV more in the first or 8 meV in the second, and that gain is counted. One that runs out of steps may have up to 50 meV left. The size correction (after Kumagai and Oba) uses a static permittivity of 22 to 23 by axis.", "Only the nearest neighbours are listed, so longer bonds may be left out.", "A shallow level's depth isn't the hybrid's own, since the model takes its mass and permittivity from the study in r²SCAN."], "caution": "Some of these results are doubtful; see the notes after them.", "values": {"host_band_gap_eV": 0.67, "stable_charges": [0, -1], "transition_levels": [{"charges": "0/-1", "above_valence_band_eV": 0.01, "below_conduction_band_eV": 0.66, "kind": "shallow acceptor"}]}, "structure": {"cell": {"a": 8.455, "b": 5.17, "c": 9.609}, "sites": [["Sr", "4c", 0.0211, 0.25, 0.1821], ["Ca", "4c", 0.1488, 0.25, 0.5714], ["Sn", "4c", 0.2652, 0.25, 0.8916]], "relaxed_in": "r²SCAN", "starting_structure": "a measured one from the Crystallography Open Database"}, "ground_state": {"method": "r²SCAN", "program": "our DFT code", "energy_above_hull_meV_per_atom": 0, "magnetic_order": "none"}, "notes_on_the_results": {"notes": ["VASP then ran HSE06 on two of the defect's structures and on the perfect cell, with the atoms held. Those are the states that were stable in r²SCAN or might become so, and the hybrid hasn't tested any other charge. The valence-band top is the perfect cell's highest level, moved by r²SCAN's step from its k-point to the true top, and the gap of 0.7 eV is HSE06's by our DFT code. These values leave out spin–orbit coupling, which narrows the ground state's gap by 0.04 eV.", "As the Fermi level rises through the gap, the defect's charge goes from 0 to −1. (0/−1) is shallow: no deeper state of its hole was found, and a hydrogen-like model with a calculated band mass of 0.45 free-electron masses binds it by roughly 0.012 eV. No positive state was found to be stable in the gap.", "Counting from the valence-band top, the study from r²SCAN's energies, in the same gap, has (0/−1) shallow, about 0.012 eV from the valence-band top by a hydrogen-like model.", "At a charge of −1, it has 4 Sn at 3.15 to 3.28 Å, 3 Sr at 3.65 to 3.71 Å and 2 Ca at 3.74 Å, where Ca had 4 Sn at 3.19 to 3.26 Å, 3 Sr at 3.79 to 3.89 Å and 2 Ca at 3.86 Å.", "In HSE06 some of the charge is in a band at a charge of 0, so that state is left out.", "These further numbers aren't settled. A state at a charge of 0 isn't counted, since some of the charge is in a band. If it is counted, then by HSE06's own states, at 0 and −1, (0/−1) lies 0.14 eV above the valence-band top. The energy of so spread a hole depends on the cell. At its one k-point, the perfect crystal's highest filled level lies 0.08 eV below the valence-band top, and the hole gains up to 0.08 eV by exchange with itself.", "The remaining notes are on the crystal's structure and ground state.", "At its size, the gap in r²SCAN is typically 20 to 40% too narrow, by our tests, and can be under half the real one."], "on_the_method": {"known_error": "Only two deep acceptors' levels were checked, which were 0.06 and 0.13 eV deeper than measured."}}, "run_times": {"this_property": ["Our DFT code, r²SCAN single point, 2 runs (12 atoms): 11 s (24 k-points) and 19 s (90 k-points) on 4 vCPUs (AMD EPYC).", "Our DFT code, HSE06 single point with band energies (12 atoms, 54 k-points, bands at 4 k-points): 2.5 min on 32 vCPUs (AMD EPYC).", "Our DFT code, r²SCAN single point with band energies (12 atoms, 54 k-points, bands at 4 k-points): 13 s on 4 vCPUs (AMD EPYC).", "Our DFT code, r²SCAN DFPT Γ-point phonons, permittivity and Born charges with their ground state (12 atoms, 90 k-points, further k-points of its own for the field's response): 2.3 min on 16 vCPUs (AMD EPYC).", "pydefect, finite-size charge corrections, 8 runs: 2 to 3 s each on 4 vCPUs (AMD EPYC), summing to 23 s.", "Its runs, timed or not, include those on the perfect crystal, and the semilocal search for the defect's structures."]}}